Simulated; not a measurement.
{"formula": "C8H22I6N2Sn2", "space_group": "C2/c", "property": "effective masses", "method": {"name": "r²SCAN+rVV10 without spin–orbit coupling or phonons, as the bare bands' conductivity masses, averaged over each edge's carriers at 300 K", "program": "The DFT code and BoltzTraP2 26.3.1", "known_error": "We have no test on bands as narrow as its holes', whose masses depend strongly on the functional, and whose real carriers often hop as small polarons, while in our tests the electrons' masses of 12 semiconductors were 8% off HSE06's."}, "notes": ["A carrier's mass is the harmonic mean over directions.", "The distance to the next band is the least at one k-point, among the states within 0.1 eV of the edge.", "Spin–orbit coupling on its heavy atoms can change the masses markedly.", "Values are capped at 50 mₑ. A heavier mass is only rough, and the interpolation's noise can make it far too light.", "Coordinates of k are in the reciprocal axes of the conventional cell.", "The remaining notes are on the crystal's structure and ground state.", "The gap in r²SCAN+rVV10 is typically 20 to 30% too narrow, by our tests.", "With spin–orbit coupling a gap in r²SCAN+rVV10 is usually too narrow, so it needn't be nearer the real one than the gap without."], "caution": "The crystal's structure or ground state is in some doubt; see the notes after the results.", "structure": {"cell": {"a": 21.058, "b": 13.374, "c": 8.639, "beta": 109.21}, "sites": [["N", "8f", 0.1493, 0.2249, 0.185], ["H", "8f", 0.0274, 0.3974, 0.0497], ["H", "8f", 0.0501, 0.4392, 0.7094], ["H", "8f", 0.0501, 0.3336, 0.2375], ["H", "8f", 0.067, 0.4912, 0.3907], ["H", "8f", 0.1, 0.2075, 0.1694], ["H", "8f", 0.1261, 0.3172, 0.9782], ["H", "8f", 0.1426, 0.478, 0.136], ["H", "8f", 0.1646, 0.4118, 0.3204], ["H", "8f", 0.1691, 0.1676, 0.1349], ["H", "8f", 0.1744, 0.2266, 0.3093], ["H", "8f", 0.2087, 0.3302, 0.1189], ["Sn", "8f", 0.0982, 0.0835, 0.6298], ["C", "8f", 0.0374, 0.4914, 0.2598], ["C", "8f", 0.059, 0.4024, 0.1788], ["C", "8f", 0.1328, 0.4085, 0.1914], ["C", "8f", 0.1559, 0.3232, 0.1077], ["I", "4e", 0, 0.1148, 0.25], ["I", "4e", 0, 0.7911, 0.25], ["I", "8f", 0.1663, 0.2721, 0.6219], ["I", "8f", 0.2003, 0.0247, 0.9659]], "relaxed_in": "r²SCAN+rVV10", "starting_structure": "a measured one from the Crystallography Open Database"}, "values": {"electron_mass_mₑ": 1.4, "electron_masses_by_direction_mₑ": {"along c": 0.49, "normal to the bc plane": "over 50", "along b": "over 50"}, "electron_density_of_states_mass_mₑ": 3.2, "effective_density_of_conduction_states_at_300_K_per_cm3": 1.4e+20, "conduction_bottom_at": "Γ", "distance_to_the_next_conduction_band_eV": 0.27, "hole_mass_mₑ": 3.0, "hole_masses_by_direction_mₑ": {"at 3° from c": 1.1, "at 3° from the normal to the bc plane": 15, "along b": 24}, "hole_density_of_states_mass_mₑ": 6.6, "effective_density_of_valence_states_at_300_K_per_cm3": 4.3e+20, "valence_top_at": "near k = (1.07, 0, −0.4)", "distance_to_the_next_valence_band_eV": 0.0}, "ground_state": {"method": "r²SCAN+rVV10", "program": "dft", "energy_above_hull_meV_per_atom": 34, "magnetic_order": "none"}, "notes_on_the_results": {"notes": ["Electrons, whose edge lies at Γ: 0.49 mₑ along c, 52 normal to the bc plane and 70 along b, with a harmonic mean of 1.44. Their density-of-states mass, with all bands and valleys, is 3.19 mₑ. At the edge's own wavevector, the next band lies 0.41 eV higher. Among the states within 0.1 eV of the edge, that vertical distance falls to about 0.27 eV.", "The remaining notes are on the crystal's structure and ground state.", "The ground state's band edges weren't searched for again with spin–orbit coupling, so its gap with that may be too wide."]}, "run_times": {"this_property": ["r²SCAN+rVV10 single point with band energies, 7 runs (80 atoms, 9 k-points): from 9 s (bands at 1 k-point) to 2.8 min (bands at 320 k-points) on 16 vCPUs (AMD EPYC), summing to 11 min.", "BoltzTraP2, band interpolation and Boltzmann transport (80 atoms, 8 bands, 492 irreducible k-points): 7 s on 4 vCPUs (AMD EPYC).", "Together these used 3.1 vCPU-hours."]}}